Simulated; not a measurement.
{"material": "amorphous Ti₀.₇Ga₀.₃O₁.₈₅ on Si", "family": "amorphous insulators on silicon, germanium and other cubic channels", "design": {"channel": "Si", "host": "Ti", "guest": "Ga", "share": 0.3, "nitrogen": 0}, "what": "band alignment of amorphous Ti₀.₇Ga₀.₃O₁.₈₅ and Si(001), as the mean of 10 stacks", "method": "A stack is periodic, with two abrupt interfaces on Si(001), and has no native oxide, interlayer or hydrogen. No fixed charge is added. The insulator has just enough extra anions to take the electrons of the faces' cut bonds. The insulator was melted and quenched between the faces by the learned potential PET-MAD, with every mass set to 25 u, under restraints that keep the channel whole, its back bonds free of anions, the anions apart and the film unpolarised. Then r²SCAN relaxed it for up to about eight steps at one k-point, with the channel's inner planes held, and lined up the two sides by the potentials at their atoms. The insulator's edges are medians over 6 cells of the glass alone, which PET-MAD quenched and r²SCAN relaxed. They are from PBE0 with 1/ε∞ of exact exchange, in one snapshot of PET-MAD's zero-point and 300 K vibrations. The channel's edges are HSE06's at r²SCAN's lattice, with the valence edge raised as spin–orbit coupling raises r²SCAN's. The code is our DFT code, but for the channel's lattice and spin–orbit shift and the glass's ε∞, which are VASP's. VASP is version 6.6.1, in our patched build r9 for the channel, and our patched build r10 for the permittivity. Stacks and cells of the glass are tested by their structures, with limits of our own, and those that fail are left out of the means. A stack fails if no chain of bonds leads through its insulator, if it holds a molecule of N₂, or if it partly crystallised. A cell of the glass fails for either of the last two reasons, and also counts as partly crystallised if neighbouring cations' bond-order vectors q₆ overlap by over 0.5 on average. One with a bond between two anions is also run in r²SCAN on 2×2×2 k-points, and fails unless it has a gap of at least 0.5 eV there. Any that fail several tests are counted under only one. The method's own check against measurements was made without these tests. In 1 of the 6 cells of the glass that count, the relaxation stopped with a force of over 0.1 eV/Å left. The largest is 0.46 eV/Å. In 6 of the 6 cells of the glass that count, the conduction edge passes over a different number of empty levels in the snapshot than at rest, so its shift with the vibrations is partly a change of level. PET-MAD gives forces in two ways, as the gradient of its energy and by a quicker direct prediction, which needn't agree with it. The glass alone was quenched with the gradient. The stacks, and the glasses in the method's own check against measurements, were quenched with the direct forces. On average, the middles of the stacks' films are 91% as dense as the glass. The optical permittivity is from r²SCAN in VASP.", "check_against_measurements": {"summary": "This method failed its check, against internal photoemission from one group on 12 channels and photoemission from seven groups on silicon. Between channels, a change in the insulator's conduction edge over the channel's valence edge was 0.68 eV off (root mean square), where 0.5 was allowed and predicting no change gives 0.70. A change of insulator was 0.69 eV off for electrons, against 0.64, and 0.87 for holes, against 0.92. Without silica, both were about twice as far off as predicting no change. Against internal photoemission, the conduction edges of insulators other than silica lay 0.5 eV too low on silicon, on average, and 0.5 eV too high on germanium. Barriers for holes were 0.7 eV too high on average, and Al₂O₃'s and HfO₂'s on silicon 0.9 to 2.3 eV too high. Nine of the alloy channels weren't compared, SiGe among them. The channel's gap, which the barrier for electrons subtracts, is unchecked, as are the density, the permittivity and the bonds.", "properties": {}}, "caveats": ["The potential feels no long-range field, and it sets where the ions near the interface end up, and so the interface's dipole. Melting eight pairs again in r²SCAN moved their mean barriers by up to 0.7 eV, and the standard errors leave that out.", "A stack has a gap if r²SCAN gives it over 0.3 eV at its one k-point. The others are averaged in, and the mean is unsound if they are the majority.", "By our own rule, a cell is partly crystallised if its cations' strongest Bragg peak is over half a perfect crystal's. Glassy ones have 0.15 to 0.4 of it, and some lie between.", "The hybrid's gaps of these glasses can miss those of real films by about 2 eV either way. Silica's is 9.9 eV against a measured 8.9 (Afanas'ev and Stesmans, 2000)."], "against_photoemission": "This very pair wasn't compared. In the check's TiO₂ on Si, the barrier for holes is 1.13 eV above one group's measured value. This design may miss by another amount.", "percent_of_stacks_with_a_gap": 50.0, "channel_gap_ev": 1.117, "values": {"electron_barrier_ev": 0.294, "hole_barrier_ev": 3.636, "insulator_gap_ev": 5.047, "density_g_cm3": 3.751, "optical_permittivity": 4.312}, "standard_errors_of_sampling": {"electron_barrier_ev": 0.07, "hole_barrier_ev": 0.056, "insulator_gap_ev": 0.069, "density_g_cm3": 0.046, "optical_permittivity": 0.024}, "standard_deviation_between_stacks_ev": 0.135, "with_the_glass_edges_from": {"r2scan": {"electron_barrier_ev": -0.497, "hole_barrier_ev": 2.778}, "hse06": {"electron_barrier_ev": 0.009, "hole_barrier_ev": 3.448}, "dielectric_dependent_pbe0_at_rest": {"electron_barrier_ev": 0.308, "hole_barrier_ev": 3.748}}, "tests_of_the_structures": {"stacks": {"calculated": 10, "passed": 10}, "cells_of_the_glass": {"calculated": 6, "passed": 6}}, "definitions": "The barrier for holes is the channel's valence edge less the insulator's, and that for electrons is the insulator's conduction edge less the channel's. By our own rule, the glass's valence edge passes over one filled level for every 20 anions, which in oxides usually puts it 0.2 to 0.7 eV under the highest, and with nitrogen can put it further. Its conduction edge passes over up to as many empty levels that are spread over fewer than ten atoms.", "run_times": ["r²SCAN and HSE06 on the channel's crystal in our DFT code (8 atoms): 26 s on 16 vCPUs (Intel Xeon).", "melt and quench of the insulator on the channel with PET-MAD, 10 runs (218 atoms): 1,131 to 3,279 s each on 16 vCPUs (AMD EPYC).", "r²SCAN relaxation of the stack in our DFT code, 10 runs (218 atoms): 140 to 341 s each on 16 vCPUs (AMD EPYC, Intel Xeon).", "melt, quench and vibrations of the glass with PET-MAD, on its energy's gradient, 6 runs (114 atoms): 4,845 to 5,196 s each on 4 vCPUs (AMD EPYC).", "r²SCAN relaxation of the glass in our DFT code, 6 runs (114 atoms): 196 to 610 s each on 16 vCPUs (AMD EPYC).", "levels of the glass in our DFT code, once with HSE06 and twice with dielectric-dependent PBE0, 6 runs (114 atoms): 370 to 831 s each on 16 vCPUs (AMD EPYC, Intel Xeon)."]}